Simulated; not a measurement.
{"formula": "CuI", "space_group": "F-43m", "property": "the optical frequencies, with the atoms that move in each", "method": {"name": "lattice dynamics at Γ, starting from the crystal as relaxed in B3LYP", "program": "our DFT code", "run_in": "B3LYP", "as_run": ["Our DFT code calculated the vibrations at Γ by perturbation theory in B3LYP, for the relaxed crystal."], "in_general": "The harmonic frequencies at the zone centre of the primitive cell are calculated in the ground state's own method and magnetic order, for a metal or an insulator. They leave out the longitudinal shift, anharmonicity and the rest of the zone, so they can't show that a crystal is stable. Against 15 or more crystals' measurements, r²SCAN's and HSE06's highest frequency was typically 2 or 3% off, more if soft. Our DFT code gives the force constants, or VASP the forces on displaced atoms, from which our own scripts take them. The scripts impose the crystal's symmetry and the acoustic sum rule, and find the modes."}, "notes": ["Our DFT code calculated the vibrations at Γ by perturbation theory in B3LYP, for the relaxed crystal."], "structure": {"cell": {"a": 6.223}, "sites": [["Cu", "4a", 0, 0, 0], ["I", "4c", 0.25, 0.25, 0.25]], "relaxed_in": "B3LYP", "starting_structure": "a measured one from the Crystallography Open Database"}, "values": {"lowest_optical_vibration_at_Γ_in_cm⁻¹": 103, "highest_vibration_at_Γ_without_the_longitudinal_shift_in_cm⁻¹": 103}, "notes_on_the_results": {"notes": ["Optical vibrations at Γ in cm⁻¹: 103 (×3). Its kinetic energy is 67% Cu and 33% I. In a polar crystal these are the transverse frequencies.", "Each element's frequency in cm⁻¹, if one of its atoms moved in every primitive cell, all in step, with the other atoms held, as a root mean square over sites and directions: Cu 84 and I 60. The root mean square of all the frequencies at Γ, with the three acoustic ones as zero, is 73 cm⁻¹."]}, "run_times": {"this_calculation": ["Our DFT code, B3LYP DFPT Γ-point phonons with their ground state (2 atoms, 7×7×7 k-mesh): 82 s on 16 vCPUs (Intel Xeon)."]}}